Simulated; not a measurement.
{"material": "amorphous Si₀.₈Zn₀.₂O₁.₈ on 4H-SiC", "family": "amorphous insulators on GaN and silicon carbide", "design": {"channel": "4H-SiC", "host": "Si", "guest": "Zn", "share": 0.2, "nitrogen": 0}, "what": "one periodic stack of amorphous Si₀.₈Zn₀.₂O₁.₈ and 4H-SiC(0001), with two interfaces", "formula": "Zn8C120H24O84Si152", "method": "Quenched from the melt with the learned potential PET-MAD, and partly relaxed in r²SCAN with the channel's inner planes held. The barriers use this stack's line-up, HSE06 edges for the channel, and dielectric-dependent PBE0 edges for the vibrating glass. The channel is two mirrored halves, whose backs are capped with hydrogen and face each other across a gap.", "check_against_measurements": {"summary": "Barriers for holes were compared with 18 photoemission values from three groups, mostly of simple oxides on GaN. A change of insulator within one group's values was 0.63 eV off, against 1.03 eV for predicting no change, but among the metal oxides alone it was hardly better than predicting no change. Barriers for electrons failed the same check (1.6 eV off, no better than no change), and oxynitrides, the interface's own dipole and the other properties are unchecked.", "properties": {"barrier for holes": {"bar": "missed, with an error in a change of 0.63 eV, where 0.5 was allowed and predicting no change gives 1.03", "least_change_taken_as_resolved": "0.65 eV"}}, "failed": {"barrier for electrons": "an error in a change of 1.63 eV, against a bar of 0.50 and 1.60 for predicting no change"}}, "known_limit": "Against 12 measured cases on GaN and SiC, ten of this method's conduction edges were within about 0.8 eV, as often high as low. MgO's was about 3 eV too low, and that of an oxide of Al and Ti 1.5 eV too high. So a change in the barrier for electrons between insulators was no better than predicting none.", "caveats": ["By our own rule, a cell is partly crystallised if its cations' strongest Bragg peak is over half a perfect crystal's. Glassy ones have 0.15 to 0.4 of it, and some lie between.", "The hybrid's gaps of these glasses can miss those of real films by about 2 eV either way. Silica's is 9.9 eV against a measured 8.9 (Afanas'ev and Stesmans, 2000), and MgO's barriers on GaN are 2.3 eV for holes and 0.1 for electrons, against a measured 1.2 and 2.8 (Supardan and colleagues, 2019)."], "against_photoemission": "This very pair wasn't compared. In the check's SiO₂ on 4H-SiC, the insulator's conduction edge over the channel's valence edge is 0.13 eV above one group's measured value, and the barrier for holes is 0.88 eV above one group's measured value. This design may miss by another amount.", "quench_ps": 13.8, "partly_crystallised": false, "strongest_bragg_peak_of_the_cations": 0.267, "barriers_ev": {"electrons": 1.695, "holes": 3.445}, "r2scan_gap_at_one_k_point_ev": 2.243, "largest_force_left_ev_angstrom": 0.026, "structure_from_learned_potential": {"lattice_angstrom": [[9.228, 5.328, 0.0], [-9.228, 5.328, 0.0], [0.0, 0.0, 47.211]], "sites_fractional": [["Si", 0.0013, 0.506, 0.5821], ["Si", 0.1642, 0.8462, 0.5784], ["Si", 0.0019, 0.0113, 0.5793], ["Si", 0.1662, 0.337, 0.5782], ["Si", 0.3368, 0.6627, 0.5835], ["Si", 0.3366, 0.1732, 0.5793], ["Si", 0.501, 0.4991, 0.5805], ["Si", 0.6778, 0.8375, 0.5836], ["Si", 0.4887, 0.9984, 0.5836], ["Si", 0.6647, 0.3362, 0.5808], ["Si", 0.8351, 0.6717, 0.5808], ["Si", 0.8305, 0.1699, 0.5789], ["C", 0.1709, 0.6736, 0.5696], ["C", 0.3349, 0.0055, 0.5659], ["C", 0.17, 0.1712, 0.566], ["C", 0.3353, 0.5015, 0.567], ["C", 0.5035, 0.8355, 0.5714], ["C", 0.5021, 0.3368, 0.5656], ["C", 0.6666, 0.6686, 0.5681], ["C", 0.8323, 0.0033, 0.5664], ["C", 0.6601, 0.1654, 0.5689], ["C", 0.8341, 0.5033, 0.5683], ["C", 0.9958, 0.8388, 0.5662], ["C", 0.9985, 0.3389, 0.5663], ["Si", 0.1678, 0.6675, 0.5282], ["Si", 0.3344, 0.0013, 0.5267], ["Si", 0.1673, 0.1671, 0.5265], ["Si", 0.3339, 0.5005, 0.5271], ["Si", 0.5009, 0.8339, 0.5288], ["Si", 0.5004, 0.334, 0.5266], ["Si", 0.6666, 0.6672, 0.5277], ["Si", 0.8325, 0.9997, 0.527], ["Si", 0.6644, 0.1658, 0.5278], ["Si", 0.8334, 0.5004, 0.5277], ["Si", 0.9988, 0.8342, 0.5267], ["Si", 0.9996, 0.3347, 0.5269], ["C", 0.1667, 0.5, 0.5139], ["C", 0.3333, 0.8333, 0.5139], ["C", 0.1667, 1.0, 0.5139], ["C", 0.3333, 0.3333, 0.5139], ["C", 0.5, 0.6667, 0.5139], ["C", 0.5, 0.1667, 0.5139], ["C", 0.6667, 0.5, 0.5139], ["C", 0.8333, 0.8333, 0.5139], ["C", 0.6667, 1.0, 0.5139], ["C", 0.8333, 0.3333, 0.5139], ["C", 0.0, 0.6667, 0.5139], ["C", 0.0, 0.1667, 0.5139], ["Si", 0.1667, 0.5, 0.4738], ["Si", 0.3333, 0.8333, 0.4738], ["Si", 0.1667, 1.0, 0.4738], ["Si", 0.3333, 0.3333, 0.4738], ["Si", 0.5, 0.6667, 0.4738], ["Si", 0.5, 0.1667, 0.4738], ["Si", 0.6667, 0.5, 0.4738], ["Si", 0.8333, 0.8333, 0.4738], ["Si", 0.6667, 1.0, 0.4738], ["Si", 0.8333, 0.3333, 0.4738], ["Si", 0.0, 0.6667, 0.4738], ["Si", 0.0, 0.1667, 0.4738], ["C", 0.1667, 0.6667, 0.4604], ["C", 0.3333, 0.0, 0.4604], ["C", 0.1667, 0.1667, 0.4604], ["C", 0.3333, 0.5, 0.4604], ["C", 0.5, 0.8333, 0.4604], ["C", 0.5, 0.3333, 0.4604], ["C", 0.6667, 0.6667, 0.4604], ["C", 0.8333, 0.0, 0.4604], ["C", 0.6667, 0.1667, 0.4604], ["C", 0.8333, 0.5, 0.4604], ["C", 0.0, 0.8333, 0.4604], ["C", 0.0, 0.3333, 0.4604], ["Si", 0.1667, 0.6667, 0.4205], ["Si", 0.3333, 0.0, 0.4205], ["Si", 0.1667, 0.1667, 0.4205], ["Si", 0.3333, 0.5, 0.4205], ["Si", 0.5, 0.8333, 0.4205], ["Si", 0.5, 0.3333, 0.4205], ["Si", 0.6667, 0.6667, 0.4205], ["Si", 0.8333, 0.0, 0.4205], ["Si", 0.6667, 0.1667, 0.4205], ["Si", 0.8333, 0.5, 0.4205], ["Si", 0.0, 0.8333, 0.4205], ["Si", 0.0, 0.3333, 0.4205], ["C", 1.0, 0.5, 0.4072], ["C", 0.1667, 0.8333, 0.4072], ["C", 0.0, 0.0, 0.4072], ["C", 0.1667, 0.3333, 0.4072], ["C", 0.3333, 0.6667, 0.4072], ["C", 0.3333, 0.1667, 0.4072], ["C", 0.5, 0.5, 0.4072], ["C", 0.6667, 0.8333, 0.4072], ["C", 0.5, 1.0, 0.4072], ["C", 0.6667, 0.3333, 0.4072], ["C", 0.8333, 0.6667, 0.4072], ["C", 0.8333, 0.1667, 0.4072], ["Si", 1.0, 0.5, 0.3671], ["Si", 0.1667, 0.8333, 0.3671], ["Si", 0.0, 0.0, 0.3671], ["Si", 0.1667, 0.3333, 0.3671], ["Si", 0.3333, 0.6667, 0.3671], ["Si", 0.3333, 0.1667, 0.3671], ["Si", 0.5, 0.5, 0.3671], ["Si", 0.6667, 0.8333, 0.3671], ["Si", 0.5, 1.0, 0.3671], ["Si", 0.6667, 0.3333, 0.3671], ["Si", 0.8333, 0.6667, 0.3671], ["Si", 0.8333, 0.1667, 0.3671], ["C", 0.1667, 0.6667, 0.3538], ["C", 0.3333, 0.0, 0.3538], ["C", 0.1667, 0.1667, 0.3538], ["C", 0.3333, 0.5, 0.3538], ["C", 0.5, 0.8333, 0.3538], ["C", 0.5, 0.3333, 0.3538], ["C", 0.6667, 0.6667, 0.3538], ["C", 0.8333, 0.0, 0.3538], ["C", 0.6667, 0.1667, 0.3538], ["C", 0.8333, 0.5, 0.3538], ["C", 0.0, 0.8333, 0.3538], ["C", 0.0, 0.3333, 0.3538], ["H", 0.1667, 0.6667, 0.3311], ["H", 0.3333, 0.0, 0.3311], ["H", 0.1667, 0.1667, 0.3311], ["H", 0.3333, 0.5, 0.3311], ["H", 0.5, 0.8333, 0.3311], ["H", 0.5, 0.3333, 0.3311], ["H", 0.6667, 0.6667, 0.3311], ["H", 0.8333, 0.0, 0.3311], ["H", 0.6667, 0.1667, 0.3311], ["H", 0.8333, 0.5, 0.3311], ["H", 0.0, 0.8333, 0.3311], ["H", 0.0, 0.3333, 0.3311], ["Si", 0.0015, 0.5034, 0.0006], ["Si", 0.1622, 0.8354, 0.9999], ["Si", 0.9942, 0.9996, 0.9993], ["Si", 0.1674, 0.335, 0.9986], ["Si", 0.3329, 0.6684, 0.001], ["Si", 0.3332, 0.168, 0.001], ["Si", 0.5021, 0.5014, 0.0009], ["Si", 0.6623, 0.8323, 0.0006], ["Si", 0.4951, 0.9954, 0.0026], ["Si", 0.6647, 0.334, 0.0031], ["Si", 0.8343, 0.6679, 0.9969], ["Si", 0.8279, 0.1714, 0.9993], ["C", 0.1667, 0.67, 0.0134], ["C", 0.3305, 0.0007, 0.0136], ["C", 0.1646, 0.1669, 0.0123], ["C", 0.3329, 0.5004, 0.0127], ["C", 0.4979, 0.8316, 0.0154], ["C", 0.499, 0.3342, 0.0148], ["C", 0.6671, 0.6682, 0.0128], ["C", 0.8291, 0.0031, 0.0122], ["C", 0.6626, 0.1661, 0.0141], ["C", 0.8327, 0.4996, 0.0132], ["C", 0.9975, 0.8357, 0.0131], ["C", 0.9995, 0.3333, 0.0124], ["Si", 0.1666, 0.6675, 0.0534], ["Si", 0.3323, 0.9999, 0.0536], ["Si", 0.166, 0.1665, 0.0529], ["Si", 0.3333, 0.5001, 0.0532], ["Si", 0.4997, 0.8325, 0.0543], ["Si", 0.5, 0.3336, 0.0542], ["Si", 0.6672, 0.6672, 0.0529], ["Si", 0.8326, 0.0006, 0.0529], ["Si", 0.6664, 0.1666, 0.054], ["Si", 0.8335, 0.5006, 0.0533], ["Si", 0.9992, 0.8336, 0.0529], ["Si", 0.0, 0.333, 0.0529], ["C", 0.1667, 0.5, 0.0666], ["C", 0.3333, 0.8333, 0.0666], ["C", 0.1667, 1.0, 0.0666], ["C", 0.3333, 0.3333, 0.0666], ["C", 0.5, 0.6667, 0.0666], ["C", 0.5, 0.1667, 0.0666], ["C", 0.6667, 0.5, 0.0666], ["C", 0.8333, 0.8333, 0.0666], ["C", 0.6667, 1.0, 0.0666], ["C", 0.8333, 0.3333, 0.0666], ["C", 0.0, 0.6667, 0.0666], ["C", 0.0, 0.1667, 0.0666], ["Si", 0.1667, 0.5, 0.1067], ["Si", 0.3333, 0.8333, 0.1067], ["Si", 0.1667, 1.0, 0.1067], ["Si", 0.3333, 0.3333, 0.1067], ["Si", 0.5, 0.6667, 0.1067], ["Si", 0.5, 0.1667, 0.1067], ["Si", 0.6667, 0.5, 0.1067], ["Si", 0.8333, 0.8333, 0.1067], ["Si", 0.6667, 1.0, 0.1067], ["Si", 0.8333, 0.3333, 0.1067], ["Si", 0.0, 0.6667, 0.1067], ["Si", 0.0, 0.1667, 0.1067], ["C", 0.1667, 0.6667, 0.12], ["C", 0.3333, 0.0, 0.12], ["C", 0.1667, 0.1667, 0.12], ["C", 0.3333, 0.5, 0.12], ["C", 0.5, 0.8333, 0.12], ["C", 0.5, 0.3333, 0.12], ["C", 0.6667, 0.6667, 0.12], ["C", 0.8333, 0.0, 0.12], ["C", 0.6667, 0.1667, 0.12], ["C", 0.8333, 0.5, 0.12], ["C", 0.0, 0.8333, 0.12], ["C", 0.0, 0.3333, 0.12], ["Si", 0.1667, 0.6667, 0.16], ["Si", 0.3333, 0.0, 0.16], ["Si", 0.1667, 0.1667, 0.16], ["Si", 0.3333, 0.5, 0.16], ["Si", 0.5, 0.8333, 0.16], ["Si", 0.5, 0.3333, 0.16], ["Si", 0.6667, 0.6667, 0.16], ["Si", 0.8333, 0.0, 0.16], ["Si", 0.6667, 0.1667, 0.16], ["Si", 0.8333, 0.5, 0.16], ["Si", 0.0, 0.8333, 0.16], ["Si", 0.0, 0.3333, 0.16], ["C", 1.0, 0.5, 0.1732], ["C", 0.1667, 0.8333, 0.1732], ["C", 0.0, 0.0, 0.1732], ["C", 0.1667, 0.3333, 0.1732], ["C", 0.3333, 0.6667, 0.1732], ["C", 0.3333, 0.1667, 0.1732], ["C", 0.5, 0.5, 0.1732], ["C", 0.6667, 0.8333, 0.1732], ["C", 0.5, 1.0, 0.1732], ["C", 0.6667, 0.3333, 0.1732], ["C", 0.8333, 0.6667, 0.1732], ["C", 0.8333, 0.1667, 0.1732], ["Si", 1.0, 0.5, 0.2133], ["Si", 0.1667, 0.8333, 0.2133], ["Si", 0.0, 0.0, 0.2133], ["Si", 0.1667, 0.3333, 0.2133], ["Si", 0.3333, 0.6667, 0.2133], ["Si", 0.3333, 0.1667, 0.2133], ["Si", 0.5, 0.5, 0.2133], ["Si", 0.6667, 0.8333, 0.2133], ["Si", 0.5, 1.0, 0.2133], ["Si", 0.6667, 0.3333, 0.2133], ["Si", 0.8333, 0.6667, 0.2133], ["Si", 0.8333, 0.1667, 0.2133], ["C", 0.1667, 0.6667, 0.2267], ["C", 0.3333, 0.0, 0.2267], ["C", 0.1667, 0.1667, 0.2267], ["C", 0.3333, 0.5, 0.2267], ["C", 0.5, 0.8333, 0.2267], ["C", 0.5, 0.3333, 0.2267], ["C", 0.6667, 0.6667, 0.2267], ["C", 0.8333, 0.0, 0.2267], ["C", 0.6667, 0.1667, 0.2267], ["C", 0.8333, 0.5, 0.2267], ["C", 0.0, 0.8333, 0.2267], ["C", 0.0, 0.3333, 0.2267], ["H", 0.1667, 0.6667, 0.2494], ["H", 0.3333, 0.0, 0.2494], ["H", 0.1667, 0.1667, 0.2494], ["H", 0.3333, 0.5, 0.2494], ["H", 0.5, 0.8333, 0.2494], ["H", 0.5, 0.3333, 0.2494], ["H", 0.6667, 0.6667, 0.2494], ["H", 0.8333, 0.0, 0.2494], ["H", 0.6667, 0.1667, 0.2494], ["H", 0.8333, 0.5, 0.2494], ["H", 0.0, 0.8333, 0.2494], ["H", 0.0, 0.3333, 0.2494], ["O", 0.3779, 0.3047, 0.7141], ["O", 0.9798, 0.0072, 0.9652], ["O", 0.6174, 0.7512, 0.7074], ["O", 0.1541, 0.5287, 0.6622], ["Zn", 0.684, 0.1185, 0.7747], ["O", 0.7903, 0.6961, 0.8535], ["Si", 0.07, 0.6019, 0.6463], ["Si", 0.8133, 0.7846, 0.6377], ["O", 0.3478, 0.5755, 0.7912], ["O", 0.8959, 0.9758, 0.862], ["O", 0.5995, 0.137, 0.9246], ["O", 0.8446, 0.1746, 0.6134], ["O", 0.0718, 0.6726, 0.9208], ["O", 0.8183, 0.9458, 0.9163], ["Si", 0.7663, 0.9443, 0.8841], ["O", 0.6017, 0.0755, 0.829], ["Si", 0.1121, 0.0008, 0.6714], ["Si", 0.637, 0.1296, 0.8621], ["O", 0.6434, 0.3339, 0.6153], ["O", 0.9555, 0.8991, 0.6561], ["O", 0.0686, 0.1721, 0.9206], ["O", 0.0037, 0.2334, 0.6577], ["O", 0.7316, 0.0737, 0.879], ["Si", 0.4187, 0.358, 0.8941], ["Zn", 0.1201, 0.8098, 0.8145], ["O", 0.6355, 0.783, 0.7851], ["O", 0.8394, 0.3923, 0.9255], ["Si", 0.4552, 0.9493, 0.814], ["Si", 0.6983, 0.6658, 0.696], ["Zn", 0.3921, 0.8685, 0.7482], ["O", 0.5008, 0.3181, 0.6621], ["O", 0.8531, 0.7341, 0.7122], ["O", 0.2139, 0.6737, 0.7598], ["Si", 0.281, 0.9165, 0.6338], ["O", 0.0774, 0.9881, 0.7056], ["O", 0.6409, 0.3169, 0.9659], ["Si", 0.3233, 0.5942, 0.651], ["O", 0.4883, 0.8589, 0.9204], ["O", 0.3462, 0.6259, 0.6168], ["Si", 0.5153, 0.3255, 0.6963], ["Zn", 0.2726, 0.045, 0.8582], ["O", 0.8069, 0.1936, 0.9647], ["O", 0.2983, 0.9457, 0.9181], ["O", 0.7103, 0.3018, 0.8603], ["O", 0.3522, 0.6867, 0.9661], ["O", 0.7515, 0.175, 0.7366], ["O", 0.1355, 0.3065, 0.7053], ["O", 0.1788, 0.3434, 0.9642], ["Si", 0.9135, 0.8586, 0.8433], ["O", 0.3326, 0.2233, 0.874], ["O", 0.6372, 0.8313, 0.9659], ["O", 0.6286, 0.7863, 0.8765], ["O", 0.4418, 0.9845, 0.6182], ["Zn", 0.8814, 0.5025, 0.6966], ["O", 0.4511, 0.8006, 0.822], ["Si", 0.1382, 0.8378, 0.9319], ["O", 0.0746, 0.8848, 0.8481], ["Zn", 0.8779, 0.3661, 0.7543], ["Zn", 0.0159, 0.1965, 0.7698], ["O", 0.1671, 0.8467, 0.9656], ["O", 0.5041, 0.4775, 0.6151], ["O", 0.5419, 0.5043, 0.8791], ["Si", 0.4632, 0.9929, 0.9111], ["O", 0.357, 0.1887, 0.9662], ["O", 0.9659, 0.6268, 0.6662], ["O", 0.5083, 0.3281, 0.9195], ["Si", 0.2322, 0.5279, 0.7653], ["O", 0.1932, 0.1709, 0.6648], ["O", 0.0006, 0.514, 0.6165], ["O", 0.5499, 0.2018, 0.7077], ["O", 0.4779, 0.9796, 0.7802], ["O", 0.3965, 0.8024, 0.7144], ["O", 0.4755, 0.0355, 0.8775], ["O", 0.1008, 0.4406, 0.9202], ["O", 0.006, 0.6619, 0.791], ["O", 0.8916, 0.8747, 0.8096], ["O", 0.2444, 0.971, 0.663], ["O", 0.0024, 0.0495, 0.6131], ["O", 0.2239, 0.7489, 0.6393], ["Si", 0.2515, 0.321, 0.7293], ["O", 0.8432, 0.6648, 0.9641], ["Si", 0.0553, 0.6732, 0.7583], ["O", 0.8943, 0.9039, 0.7541], ["O", 0.536, 0.6145, 0.8306], ["Si", 0.6213, 0.6471, 0.8603], ["Si", 0.9802, 0.8692, 0.729], ["O", 0.1439, 0.3261, 0.6123], ["Si", 0.0086, 0.5102, 0.9327], ["O", 0.6412, 0.4942, 0.7034], ["Si", 0.976, 0.0055, 0.9309], ["Si", 0.5001, 0.3328, 0.6285], ["Si", 0.4944, 0.8318, 0.9539], ["Si", 0.1656, 0.3043, 0.6719], ["O", 0.849, 0.6902, 0.6153], ["O", 0.7493, 0.316, 0.7863], ["O", 0.0444, 0.9081, 0.9207], ["Si", 0.1663, 0.3398, 0.9295], ["O", 0.1614, 0.9008, 0.6106], ["O", 0.454, 0.7385, 0.6654], ["O", 0.81, 0.3077, 0.688], ["O", 0.1782, 0.207, 0.7546], ["O", 0.3567, 0.1937, 0.6141], ["O", 0.0181, 0.5108, 0.9667], ["Zn", 0.7492, 0.3473, 0.8229], ["Si", 0.4949, 0.3324, 0.9527], ["Si", 0.7283, 0.2542, 0.9435], ["O", 0.8323, 0.0633, 0.7857], ["O", 0.7185, 0.8389, 0.6178], ["Si", 0.5278, 0.8292, 0.6944], ["O", 0.506, 0.4764, 0.9664], ["O", 0.4919, 0.9722, 0.9683], ["Si", 0.4952, 0.6926, 0.8061], ["O", 0.7044, 0.6792, 0.6619], ["O", 0.3185, 0.4025, 0.9132], ["O", 0.3101, 0.4878, 0.7408], ["O", 0.9453, 0.5481, 0.7372], ["O", 0.3207, 0.4452, 0.6616], ["Si", 0.6887, 0.171, 0.7042], ["O", 0.3142, 0.953, 0.825], ["Si", 0.9946, 0.1904, 0.6253], ["O", 0.6341, 0.0065, 0.6914], ["O", 0.0685, 0.4003, 0.7725], ["O", 0.0925, 0.8293, 0.7451], ["Si", 0.8099, 0.9009, 0.7829]]}, "structure_after_r2scan": {"lattice_angstrom": [[9.228, 5.328, 0.0], [-9.228, 5.328, 0.0], [0.0, 0.0, 47.211]], "sites_fractional": [["Si", 0.0015, 0.5018, 0.5815], ["Si", 0.1647, 0.843, 0.5783], ["Si", 0.0022, 0.0076, 0.5791], ["Si", 0.1659, 0.3334, 0.5781], ["Si", 0.3373, 0.6583, 0.5835], ["Si", 0.3367, 0.1697, 0.5789], ["Si", 0.5016, 0.4956, 0.5803], ["Si", 0.6784, 0.8333, 0.5835], ["Si", 0.4895, 0.9947, 0.5831], ["Si", 0.666, 0.3332, 0.5802], ["Si", 0.836, 0.668, 0.5801], ["Si", 0.8313, 0.1669, 0.5791], ["C", 0.1713, 0.6707, 0.5696], ["C", 0.3353, 0.0025, 0.5657], ["C", 0.1701, 0.1683, 0.5659], ["C", 0.3354, 0.4979, 0.5669], ["C", 0.504, 0.8319, 0.5716], ["C", 0.5025, 0.3339, 0.5654], ["C", 0.667, 0.6653, 0.5679], ["C", 0.8323, 0.0002, 0.5665], ["C", 0.6612, 0.1625, 0.5688], ["C", 0.8349, 0.5003, 0.5678], ["C", 0.9965, 0.836, 0.5661], ["C", 0.9987, 0.3358, 0.5662], ["Si", 0.1681, 0.6671, 0.5282], ["Si", 0.3345, 0.0009, 0.5266], ["Si", 0.1674, 0.1667, 0.5266], ["Si", 0.3339, 0.4997, 0.5271], ["Si", 0.5011, 0.8331, 0.5288], ["Si", 0.5004, 0.3336, 0.5265], ["Si", 0.6665, 0.6665, 0.5277], ["Si", 0.8324, 0.9992, 0.5271], ["Si", 0.6647, 0.1651, 0.5278], ["Si", 0.8334, 0.4999, 0.5275], ["Si", 0.9989, 0.834, 0.5267], ["Si", 0.9995, 0.3341, 0.5268], ["C", 0.1667, 0.5, 0.5139], ["C", 0.3333, 0.8333, 0.5139], ["C", 0.1667, 1.0, 0.5139], ["C", 0.3333, 0.3333, 0.5139], ["C", 0.5, 0.6667, 0.5139], ["C", 0.5, 0.1667, 0.5139], ["C", 0.6667, 0.5, 0.5139], ["C", 0.8333, 0.8333, 0.5139], ["C", 0.6667, 1.0, 0.5139], ["C", 0.8333, 0.3333, 0.5139], ["C", 0.0, 0.6667, 0.5139], ["C", 0.0, 0.1667, 0.5139], ["Si", 0.1667, 0.5, 0.4738], ["Si", 0.3333, 0.8333, 0.4738], ["Si", 0.1667, 1.0, 0.4738], ["Si", 0.3333, 0.3333, 0.4738], ["Si", 0.5, 0.6667, 0.4738], ["Si", 0.5, 0.1667, 0.4738], ["Si", 0.6667, 0.5, 0.4738], ["Si", 0.8333, 0.8333, 0.4738], ["Si", 0.6667, 1.0, 0.4738], ["Si", 0.8333, 0.3333, 0.4738], ["Si", 0.0, 0.6667, 0.4738], ["Si", 0.0, 0.1667, 0.4738], ["C", 0.1667, 0.6667, 0.4604], ["C", 0.3333, 0.0, 0.4604], ["C", 0.1667, 0.1667, 0.4604], ["C", 0.3333, 0.5, 0.4604], ["C", 0.5, 0.8333, 0.4604], ["C", 0.5, 0.3333, 0.4604], ["C", 0.6667, 0.6667, 0.4604], ["C", 0.8333, 0.0, 0.4604], ["C", 0.6667, 0.1667, 0.4604], ["C", 0.8333, 0.5, 0.4604], ["C", 0.0, 0.8333, 0.4604], ["C", 0.0, 0.3333, 0.4604], ["Si", 0.1667, 0.6667, 0.4205], ["Si", 0.3333, 0.0, 0.4205], ["Si", 0.1667, 0.1667, 0.4205], ["Si", 0.3333, 0.5, 0.4205], ["Si", 0.5, 0.8333, 0.4205], ["Si", 0.5, 0.3333, 0.4205], ["Si", 0.6667, 0.6667, 0.4205], ["Si", 0.8333, 0.0, 0.4205], ["Si", 0.6667, 0.1667, 0.4205], ["Si", 0.8333, 0.5, 0.4205], ["Si", 0.0, 0.8333, 0.4205], ["Si", 0.0, 0.3333, 0.4205], ["C", 1.0, 0.5, 0.4072], ["C", 0.1667, 0.8333, 0.4072], ["C", 0.0, 0.0, 0.4072], ["C", 0.1667, 0.3333, 0.4072], ["C", 0.3333, 0.6667, 0.4072], ["C", 0.3333, 0.1667, 0.4072], ["C", 0.5, 0.5, 0.4072], ["C", 0.6667, 0.8333, 0.4072], ["C", 0.5, 1.0, 0.4072], ["C", 0.6667, 0.3333, 0.4072], ["C", 0.8333, 0.6667, 0.4072], ["C", 0.8333, 0.1667, 0.4072], ["Si", 1.0, 0.5, 0.3671], ["Si", 0.1667, 0.8333, 0.3671], ["Si", 0.0, 0.0, 0.3671], ["Si", 0.1667, 0.3333, 0.3671], ["Si", 0.3333, 0.6667, 0.3671], ["Si", 0.3333, 0.1667, 0.3671], ["Si", 0.5, 0.5, 0.3671], ["Si", 0.6667, 0.8333, 0.3671], ["Si", 0.5, 1.0, 0.3671], ["Si", 0.6667, 0.3333, 0.3671], ["Si", 0.8333, 0.6667, 0.3671], ["Si", 0.8333, 0.1667, 0.3671], ["C", 0.1667, 0.6667, 0.3538], ["C", 0.3333, 0.0, 0.3538], ["C", 0.1667, 0.1667, 0.3538], ["C", 0.3333, 0.5, 0.3538], ["C", 0.5, 0.8333, 0.3538], ["C", 0.5, 0.3333, 0.3538], ["C", 0.6667, 0.6667, 0.3538], ["C", 0.8333, 0.0, 0.3538], ["C", 0.6667, 0.1667, 0.3538], ["C", 0.8333, 0.5, 0.3538], ["C", 0.0, 0.8333, 0.3538], ["C", 0.0, 0.3333, 0.3538], ["H", 0.1667, 0.6667, 0.3311], ["H", 0.3333, 0.0, 0.3311], ["H", 0.1667, 0.1667, 0.3311], ["H", 0.3333, 0.5, 0.3311], ["H", 0.5, 0.8333, 0.3311], ["H", 0.5, 0.3333, 0.3311], ["H", 0.6667, 0.6667, 0.3311], ["H", 0.8333, 0.0, 0.3311], ["H", 0.6667, 0.1667, 0.3311], ["H", 0.8333, 0.5, 0.3311], ["H", 0.0, 0.8333, 0.3311], ["H", 0.0, 0.3333, 0.3311], ["Si", 0.0019, 0.5016, 0.0005], ["Si", 0.1631, 0.8337, 0.9999], ["Si", 0.9948, 0.9975, 0.9995], ["Si", 0.167, 0.3325, 0.9984], ["Si", 0.3331, 0.6666, 0.0008], ["Si", 0.3328, 0.1656, 0.0011], ["Si", 0.5021, 0.4993, 0.0004], ["Si", 0.6635, 0.8308, 0.0006], ["Si", 0.4958, 0.9941, 0.0023], ["Si", 0.6652, 0.3322, 0.0031], ["Si", 0.8347, 0.6662, 0.9967], ["Si", 0.8286, 0.1698, 0.9994], ["C", 0.1669, 0.6683, 0.0132], ["C", 0.3312, 0.999, 0.0135], ["C", 0.1646, 0.1653, 0.0122], ["C", 0.3328, 0.4985, 0.0123], ["C", 0.4984, 0.8304, 0.0152], ["C", 0.4994, 0.3326, 0.0146], ["C", 0.6672, 0.6662, 0.0126], ["C", 0.83, 0.0018, 0.0122], ["C", 0.6628, 0.1645, 0.014], ["C", 0.8332, 0.4982, 0.013], ["C", 0.9982, 0.8339, 0.013], ["C", 0.0, 0.3321, 0.0123], ["Si", 0.1668, 0.6673, 0.0533], ["Si", 0.3324, 0.9996, 0.0535], ["Si", 0.166, 0.1662, 0.0529], ["Si", 0.3333, 0.4998, 0.053], ["Si", 0.4996, 0.8323, 0.0542], ["Si", 0.5, 0.3334, 0.0541], ["Si", 0.667, 0.6666, 0.0528], ["Si", 0.8327, 0.0004, 0.0529], ["Si", 0.6663, 0.1662, 0.0539], ["Si", 0.8335, 0.5002, 0.0531], ["Si", 0.9993, 0.8332, 0.0528], ["Si", 0.0001, 0.3326, 0.0529], ["C", 0.1667, 0.5, 0.0666], ["C", 0.3333, 0.8333, 0.0666], ["C", 0.1667, 1.0, 0.0666], ["C", 0.3333, 0.3333, 0.0666], ["C", 0.5, 0.6667, 0.0666], ["C", 0.5, 0.1667, 0.0666], ["C", 0.6667, 0.5, 0.0666], ["C", 0.8333, 0.8333, 0.0666], ["C", 0.6667, 1.0, 0.0666], ["C", 0.8333, 0.3333, 0.0666], ["C", 0.0, 0.6667, 0.0666], ["C", 0.0, 0.1667, 0.0666], ["Si", 0.1667, 0.5, 0.1067], ["Si", 0.3333, 0.8333, 0.1067], ["Si", 0.1667, 1.0, 0.1067], ["Si", 0.3333, 0.3333, 0.1067], ["Si", 0.5, 0.6667, 0.1067], ["Si", 0.5, 0.1667, 0.1067], ["Si", 0.6667, 0.5, 0.1067], ["Si", 0.8333, 0.8333, 0.1067], ["Si", 0.6667, 1.0, 0.1067], ["Si", 0.8333, 0.3333, 0.1067], ["Si", 0.0, 0.6667, 0.1067], ["Si", 0.0, 0.1667, 0.1067], ["C", 0.1667, 0.6667, 0.12], ["C", 0.3333, 0.0, 0.12], ["C", 0.1667, 0.1667, 0.12], ["C", 0.3333, 0.5, 0.12], ["C", 0.5, 0.8333, 0.12], ["C", 0.5, 0.3333, 0.12], ["C", 0.6667, 0.6667, 0.12], ["C", 0.8333, 0.0, 0.12], ["C", 0.6667, 0.1667, 0.12], ["C", 0.8333, 0.5, 0.12], ["C", 0.0, 0.8333, 0.12], ["C", 0.0, 0.3333, 0.12], ["Si", 0.1667, 0.6667, 0.16], ["Si", 0.3333, 0.0, 0.16], ["Si", 0.1667, 0.1667, 0.16], ["Si", 0.3333, 0.5, 0.16], ["Si", 0.5, 0.8333, 0.16], ["Si", 0.5, 0.3333, 0.16], ["Si", 0.6667, 0.6667, 0.16], ["Si", 0.8333, 0.0, 0.16], ["Si", 0.6667, 0.1667, 0.16], ["Si", 0.8333, 0.5, 0.16], ["Si", 0.0, 0.8333, 0.16], ["Si", 0.0, 0.3333, 0.16], ["C", 1.0, 0.5, 0.1732], ["C", 0.1667, 0.8333, 0.1732], ["C", 0.0, 0.0, 0.1732], ["C", 0.1667, 0.3333, 0.1732], ["C", 0.3333, 0.6667, 0.1732], ["C", 0.3333, 0.1667, 0.1732], ["C", 0.5, 0.5, 0.1732], ["C", 0.6667, 0.8333, 0.1732], ["C", 0.5, 1.0, 0.1732], ["C", 0.6667, 0.3333, 0.1732], ["C", 0.8333, 0.6667, 0.1732], ["C", 0.8333, 0.1667, 0.1732], ["Si", 1.0, 0.5, 0.2133], ["Si", 0.1667, 0.8333, 0.2133], ["Si", 0.0, 0.0, 0.2133], ["Si", 0.1667, 0.3333, 0.2133], ["Si", 0.3333, 0.6667, 0.2133], ["Si", 0.3333, 0.1667, 0.2133], ["Si", 0.5, 0.5, 0.2133], ["Si", 0.6667, 0.8333, 0.2133], ["Si", 0.5, 1.0, 0.2133], ["Si", 0.6667, 0.3333, 0.2133], ["Si", 0.8333, 0.6667, 0.2133], ["Si", 0.8333, 0.1667, 0.2133], ["C", 0.1667, 0.6667, 0.2267], ["C", 0.3333, 0.0, 0.2267], ["C", 0.1667, 0.1667, 0.2267], ["C", 0.3333, 0.5, 0.2267], ["C", 0.5, 0.8333, 0.2267], ["C", 0.5, 0.3333, 0.2267], ["C", 0.6667, 0.6667, 0.2267], ["C", 0.8333, 0.0, 0.2267], ["C", 0.6667, 0.1667, 0.2267], ["C", 0.8333, 0.5, 0.2267], ["C", 0.0, 0.8333, 0.2267], ["C", 0.0, 0.3333, 0.2267], ["H", 0.1667, 0.6667, 0.2494], ["H", 0.3333, 0.0, 0.2494], ["H", 0.1667, 0.1667, 0.2494], ["H", 0.3333, 0.5, 0.2494], ["H", 0.5, 0.8333, 0.2494], ["H", 0.5, 0.3333, 0.2494], ["H", 0.6667, 0.6667, 0.2494], ["H", 0.8333, 0.0, 0.2494], ["H", 0.6667, 0.1667, 0.2494], ["H", 0.8333, 0.5, 0.2494], ["H", 0.0, 0.8333, 0.2494], ["H", 0.0, 0.3333, 0.2494], ["O", 0.3851, 0.28, 0.7134], ["O", 0.9795, 0.0004, 0.9653], ["O", 0.6235, 0.7313, 0.7071], ["O", 0.1586, 0.5203, 0.6614], ["Zn", 0.6941, 0.0897, 0.7751], ["O", 0.7931, 0.6652, 0.8551], ["Si", 0.0732, 0.5911, 0.6452], ["Si", 0.8147, 0.7738, 0.6373], ["O", 0.3586, 0.5484, 0.7907], ["O", 0.8981, 0.946, 0.8624], ["O", 0.6068, 0.1341, 0.9237], ["O", 0.8466, 0.1709, 0.6136], ["O", 0.0735, 0.6695, 0.9205], ["O", 0.816, 0.9205, 0.9164], ["Si", 0.7671, 0.9172, 0.884], ["O", 0.607, 0.05, 0.8289], ["Si", 0.1137, 0.9815, 0.6717], ["Si", 0.6452, 0.1091, 0.8616], ["O", 0.646, 0.3294, 0.6147], ["O", 0.958, 0.886, 0.6559], ["O", 0.0507, 0.1627, 0.9206], ["O", 0.0084, 0.2203, 0.6583], ["O", 0.7347, 0.0473, 0.8782], ["Si", 0.4096, 0.3332, 0.894], ["Zn", 0.1258, 0.7806, 0.8151], ["O", 0.6425, 0.7628, 0.7841], ["O", 0.8416, 0.3898, 0.9253], ["Si", 0.4599, 0.9251, 0.8139], ["Si", 0.7047, 0.6463, 0.6954], ["Zn", 0.3979, 0.8496, 0.7481], ["O", 0.5034, 0.3044, 0.6612], ["O", 0.8587, 0.7113, 0.7119], ["O", 0.2239, 0.6479, 0.7592], ["Si", 0.2823, 0.9064, 0.6332], ["O", 0.0816, 0.9657, 0.706], ["O", 0.6409, 0.3128, 0.9654], ["Si", 0.3258, 0.5776, 0.6504], ["O", 0.4954, 0.8544, 0.9204], ["O", 0.3494, 0.6162, 0.6165], ["Si", 0.5232, 0.3067, 0.6951], ["Zn", 0.2746, 0.0174, 0.8588], ["O", 0.8087, 0.1914, 0.9646], ["O", 0.3032, 0.9374, 0.9172], ["O", 0.7269, 0.2815, 0.8591], ["O", 0.3537, 0.6851, 0.9658], ["O", 0.7513, 0.1445, 0.7363], ["O", 0.1419, 0.2835, 0.706], ["O", 0.1769, 0.3362, 0.9638], ["Si", 0.9158, 0.8267, 0.8445], ["O", 0.3272, 0.1944, 0.8746], ["O", 0.6401, 0.8295, 0.966], ["O", 0.6296, 0.7597, 0.876], ["O", 0.4427, 0.9781, 0.6177], ["Zn", 0.8953, 0.4824, 0.6957], ["O", 0.454, 0.7745, 0.8208], ["Si", 0.1436, 0.8351, 0.932], ["O", 0.0777, 0.8535, 0.8485], ["Zn", 0.8883, 0.3356, 0.7525], ["Zn", 0.0319, 0.1711, 0.7713], ["O", 0.171, 0.8443, 0.9655], ["O", 0.5068, 0.4725, 0.615], ["O", 0.5311, 0.4743, 0.8773], ["Si", 0.4697, 0.9875, 0.9111], ["O", 0.3557, 0.1838, 0.9662], ["O", 0.9688, 0.6119, 0.666], ["O", 0.5041, 0.315, 0.9197], ["Si", 0.2434, 0.5033, 0.7649], ["O", 0.1952, 0.1513, 0.665], ["O", 0.9995, 0.5029, 0.616], ["O", 0.5611, 0.1837, 0.7052], ["O", 0.4851, 0.9584, 0.7801], ["O", 0.4054, 0.7865, 0.7142], ["O", 0.4837, 0.0244, 0.8771], ["O", 0.1036, 0.4381, 0.9199], ["O", 0.0158, 0.6365, 0.7905], ["O", 0.8922, 0.8408, 0.8107], ["O", 0.2464, 0.9526, 0.6634], ["O", 0.0025, 0.0434, 0.6131], ["O", 0.2228, 0.7374, 0.6367], ["Si", 0.2613, 0.2972, 0.7292], ["O", 0.8434, 0.6621, 0.9639], ["Si", 0.0648, 0.6461, 0.7579], ["O", 0.9055, 0.8754, 0.7552], ["O", 0.551, 0.5959, 0.8293], ["Si", 0.6238, 0.6206, 0.8603], ["Si", 0.9874, 0.8431, 0.729], ["O", 0.1427, 0.3205, 0.6123], ["Si", 0.0108, 0.5072, 0.9327], ["O", 0.6469, 0.4749, 0.7025], ["Si", 0.9741, 0.996, 0.9313], ["Si", 0.5027, 0.3268, 0.6279], ["Si", 0.4976, 0.8294, 0.9542], ["Si", 0.1686, 0.284, 0.6724], ["O", 0.8518, 0.6824, 0.6146], ["O", 0.7681, 0.2895, 0.7859], ["O", 0.0557, 0.9113, 0.9206], ["Si", 0.16, 0.3291, 0.9294], ["O", 0.1636, 0.898, 0.6106], ["O", 0.4575, 0.72, 0.6652], ["O", 0.8263, 0.2868, 0.6891], ["O", 0.1921, 0.1834, 0.7547], ["O", 0.3585, 0.1897, 0.6136], ["O", 0.0201, 0.5078, 0.9666], ["Zn", 0.7702, 0.3251, 0.8221], ["Si", 0.4934, 0.3266, 0.9528], ["Si", 0.7306, 0.2518, 0.9435], ["O", 0.8461, 0.0386, 0.786], ["O", 0.721, 0.8303, 0.6178], ["Si", 0.5347, 0.8097, 0.6939], ["O", 0.5057, 0.4719, 0.9658], ["O", 0.4943, 0.9706, 0.9678], ["Si", 0.5039, 0.6701, 0.8054], ["O", 0.7093, 0.6643, 0.6615], ["O", 0.3076, 0.3789, 0.9119], ["O", 0.3223, 0.465, 0.7402], ["O", 0.9559, 0.5205, 0.7367], ["O", 0.3191, 0.427, 0.6613], ["Si", 0.697, 0.1485, 0.7036], ["O", 0.319, 0.9282, 0.8251], ["Si", 0.9954, 0.1838, 0.6254], ["O", 0.6424, 0.9861, 0.6899], ["O", 0.0802, 0.3738, 0.7717], ["O", 0.1006, 0.8004, 0.7439], ["Si", 0.8187, 0.874, 0.7835]]}, "definitions": "The barrier for holes is the channel's valence edge less the insulator's, and that for electrons is the insulator's conduction edge less the channel's. By our own rule, the glass's valence edge passes over one filled level for every 20 anions, which in oxides usually puts it 0.2 to 0.7 eV under the highest, and with nitrogen can put it further. Its conduction edge passes over up to as many empty levels that are spread over fewer than ten atoms.", "run_times": ["r²SCAN and HSE06 on the channel's crystal (8 atoms): 8 s on 16 vCPUs (Intel Xeon).", "melt, quench and vibrations of the glass with PET-MAD, 6 runs (112 atoms): 1,899 to 2,480 s each on 4 vCPUs (AMD EPYC).", "r²SCAN relaxation of the glass in the DFT code, 6 runs (112 atoms): 128 to 332 s each on 16 vCPUs (AMD EPYC).", "levels of the glass in the DFT code, once with HSE06 and twice with dielectric-dependent PBE0, 6 runs (112 atoms): 210 to 525 s each on 16 vCPUs (AMD EPYC, Intel Xeon).", "melt and quench of the insulator on the channel with PET-MAD, 10 runs (292 atoms): 626 to 8,616 s each on 16 vCPUs (AMD EPYC, Intel Xeon).", "r²SCAN relaxation of the stack in the DFT code, 10 runs (388 atoms): 151 to 370 s each on 16 vCPUs (AMD EPYC, Intel Xeon)."]}